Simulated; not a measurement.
{"formula": "AgZnGa6", "space_group": "C2/m", "property": "Bader charges", "method": {"name": "r²SCAN, with Bader's analysis of the density", "program": "our DFT code", "known_error": "In our tests on over 100 crystals, our DFT code's and VASP's mean charges of an element differed by 0.01 e in the median, and by about 0.3 e at most, in perchlorates, where our DFT code's match a calculation with all the electrons."}, "notes": ["A Bader charge is not an oxidation state: in a salt it's usually smaller, and in an alloy it also counts how the atoms share the space.", "Our own script averages the atoms' charges, and gives any maximum of the density on a bond between two like atoms of a non-metal or metalloid to those atoms.", "Electrons between the atoms, as in an electride, count as an atom's unless the density has a maximum there."], "values": {"mean_charges_e": {"Ag": -0.38, "Zn": -0.14, "Ga": 0.09}, "mean_basin_volumes_Å3": {"Ag": 20.2, "Zn": 16.0, "Ga": 18.3}}, "structure": {"cell": {"a": 11.098, "b": 4.42, "c": 6.886, "beta": 120.32}, "sites": [["Ag", "2a", 0, 0, 0], ["Zn", "2d", 0, 0.5, 0.5], ["Ga", "4i", 0.1158, 0, 0.4737], ["Ga", "4i", 0.28, 0, 0.1197], ["Ga", "4i", 0.377, 0, 0.7697]], "relaxed_in": "r²SCAN", "starting_structure": "a calculated one from the Alexandria database"}, "ground_state": {"method": "r²SCAN", "program": "our DFT code", "energy_above_hull_meV_per_atom": 103, "magnetic_order": "none"}, "run_times": {"this_property": ["Our DFT code, r²SCAN single point with Bader charges (8 atoms, 672 k-points): 9 s on 16 vCPUs (AMD EPYC)."]}}